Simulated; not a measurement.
{"formula": "NbCoAs", "space_group": "Pnma", "property": "magnetic moments under pressure", "method": {"name": "r²SCAN, from cells of slightly less and more volume with the shape and atoms relaxed, at 0 K", "program": "dft", "known_error": "In our tests of r²SCAN on three strongly magnetic metals, the net moment's fall with pressure was within 12% of the measured one in two of them, but three times too small in YFe₂, and in 29 crystals whose d ln m/d ln V was 1 or more, another meta-GGA found no magnetic order in half, and typically differed by a factor of two in the rest."}, "notes": ["The remaining notes are on the crystal's structure and ground state.", "r²SCAN puts the magnetic metals Cr, Fe and Co too low in energy beside many of their compounds, so one that has been made can seem unstable, most of all where that element is among its competing phases.", "r²SCAN can give a metal moments that are too large, or that the real one lacks, and can choose the wrong order."], "values": {"log_moment_slope_with_log_volume": 2.09, "hydrostatic_bulk_modulus_GPa": 212}, "structure": {"cell": {"a": 6.302, "b": 3.715, "c": 7.139}, "sites": [["Nb", "4c", 0.02, 0.25, 0.1712], ["Co", "4c", 0.1462, 0.25, 0.5659], ["As", "4c", 0.28, 0.25, 0.8793]], "relaxed_in": "r²SCAN", "starting_structure": "a calculated one from the Materials Project"}, "ground_state": {"method": "r²SCAN", "program": "dft", "energy_above_hull_meV_per_atom": 32, "magnetic_order": "ferromagnetic"}, "notes_on_the_results": {"notes": ["With 2% less and more volume (steps of 0.02 in ln V), and the shape and atoms relaxed, in the same magnetic order, the pressure changes by +4.45 and −4.04 GPa, which is a bulk modulus of 212 GPa. Each 1% of volume changes a by 0.36%, b by 0.29% and c by 0.35%.", "The integral of the spin density's size, which is 0.36 μB per atom, changes by −4.10% when squeezed and by +4.26% when stretched, so d ln m/d ln V is 2.09. The net moment changes by −0.020 and +0.019 μB per formula unit."]}, "run_times": {"this_property": ["r²SCAN relaxation in a fixed cell, 6 runs (12 atoms, 540 k-points, spin-polarised): from 31 s (2 steps) to 57 s (4 steps) on 16 vCPUs (AMD EPYC), summing to 4.1 min."]}}